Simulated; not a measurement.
{"formula": "Li2PbSnCl8", "space_group": "P-1", "property": "electric field gradients and quadrupole couplings", "method": {"name": "r²SCAN+rVV10", "program": "dft", "known_error": "In our tests on 74 crystals, 83 quadrupole couplings of various elements lay typically 10% from the measured ones, and within 25% four times in five, though small ones can be far off."}, "notes": ["The gradients are for atoms at rest. Vzz is the tensor's principal value of largest size. A coupling is the size of eQVzz/h, for the isotope's tabulated quadrupole moment Q (Stone, IAEA, INDC(NDS)-0833, 2021). A site's number counts its element's sites in the structure's order.", "Spin–orbit coupling is left out, which can move the gradients at and beside Pb and Sn. In our tests it moved some heavy elements' by next to nothing, and Bi's in Bi₂Se₃ by over half.", "We haven't compared a gradient at Pb with measurement, so the known error doesn't cover it.", "The remaining notes are on the crystal's structure and ground state.", "Without spin–orbit coupling, the gap in r²SCAN+rVV10 of a halide of Tl or Pb is typically about 10% too narrow."], "caution": "Some of these results are doubtful; see the notes after them.", "structure": {"cell": {"a": 6.233, "b": 6.412, "c": 8.222, "alpha": 69.7, "beta": 90.24, "gamma": 79.47}, "sites": [["Li", "2i", 0.468, 0.3359, 0.1865], ["Pb", "1a", 0, 0, 0], ["Sn", "1b", 0, 0, 0.5], ["Cl", "2i", 0.0903, 0.2707, 0.2145], ["Cl", "2i", 0.1405, 0.2166, 0.6534], ["Cl", "2i", 0.3556, 0.762, 0.531], ["Cl", "2i", 0.4264, 0.73, 0.0665]], "relaxed_in": "r²SCAN+rVV10", "starting_structure": "a calculated one from the Alexandria database"}, "values": {"sites": {"Li": {"Vzz_1e21_V_per_m2": 0.082, "asymmetry": 0.64, "isotope": "7Li", "quadrupole_coupling_size_MHz": 0.079, "highest_NQR_line_MHz": 0.042}, "Pb": {"Vzz_1e21_V_per_m2": 22.1, "asymmetry": 0.98}, "Sn": {"Vzz_1e21_V_per_m2": 10.5, "asymmetry": 0.43}, "Cl1": {"Vzz_1e21_V_per_m2": 12.2, "asymmetry": 0.49, "Vzz_axis": "towards a neighbouring Sn", "isotope": "35Cl", "quadrupole_coupling_size_MHz": 24.2, "highest_NQR_line_MHz": 12.6}, "Cl2": {"Vzz_1e21_V_per_m2": 16.8, "asymmetry": 0.54, "Vzz_axis": "towards a neighbouring Sn", "isotope": "35Cl", "quadrupole_coupling_size_MHz": 33.2, "highest_NQR_line_MHz": 17.4}, "Cl3": {"Vzz_1e21_V_per_m2": 19.4, "asymmetry": 0.25, "Vzz_axis": "towards a neighbouring Sn", "isotope": "35Cl", "quadrupole_coupling_size_MHz": 38.3, "highest_NQR_line_MHz": 19.4}, "Cl4": {"Vzz_1e21_V_per_m2": 4.9, "asymmetry": 0.31, "Vzz_axis": "at 60° to its shortest bond (to Li)", "isotope": "35Cl", "quadrupole_coupling_size_MHz": 9.68, "highest_NQR_line_MHz": 4.92}}}, "ground_state": {"method": "r²SCAN+rVV10", "program": "dft", "energy_above_hull_meV_per_atom": 64, "magnetic_order": "none"}, "notes_on_the_results": {"notes": ["By Löwdin's projections, Cl1's p orbital along the axis of Vzz holds 1.67 electrons, and the two across it 1.90 each on average; Cl2's p orbital along the axis of Vzz holds 1.60 electrons, and the two across it 1.89 each on average; Cl3's p orbital along the axis of Vzz holds 1.59 electrons, and the two across it 1.94 each on average. These counts move charge from anions to cations, so they compare only between sites with like neighbours, and to about 0.03 electron. In our tests such counts followed large changes of a gradient, but not always those of about 10%.", "Where the asymmetry is near 1, Vzz's sign and axis say little."]}, "run_times": {"this_property": ["r²SCAN+rVV10 single point with electric field gradients (12 atoms, 144 k-points): 15 s on 16 vCPUs (Intel Xeon).", "r²SCAN+rVV10 single point (12 atoms, 144 k-points): 23 s on 16 vCPUs (Intel Xeon).", "Together these used 10 vCPU-minutes."]}}